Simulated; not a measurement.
{"formula": "MgFe2O4", "space_group": "Imma", "property": "surface energy and band edges", "of": {"face": "(0 0 1)", "termination": "half a plane of Fe2O4, with Fe at 1.10 Å beneath it as cut"}, "method": {"name": "r²SCAN+U (U = 2.5 eV on Fe) on a slab, with HSE06 for the band edges that are marked so", "program": "dft", "known_error": "Magnets with a gap are untested, and on ten faces of other crystals ionisation energies were on average 0.8 eV too low in r²SCAN and 0.4 eV off in HSE06, and up to 1.7 and 1.1 too low. No slab in those tests had a U."}, "notes": ["The slab was started in the crystal's magnetic order, and no other was tried at the face.", "The band edges are the crystal's own, and leave out the face's states in the gap.", "The moments are sizes, for each element's outermost atoms, however deep those lie. Each is within a sphere whose radius is about 0.4 of its atom's shortest bond, so a change in that bond at the face changes the value by that alone.", "The cut leaves half of one plane on each side, and a face that ends in a whole plane can have very different values.", "The cut breaks 17.1 Fe–O (1.99 to 2.04 Å) and 11.4 Mg–O (2.08 Å) bonds per nm², for the two new faces together.", "With a U, the d or f electrons at a face may have several states, and no other was sought.", "The slab is bare and stoichiometric. A learned potential (PET-OMat) chose its cut and starting positions, from which r²SCAN+U relaxed it, with its middle held. A reconstruction may have been missed.", "The remaining notes are on the crystal's structure and ground state.", "In our tests on oxides, the gap in r²SCAN with a U missed measured ones by 0.5 eV on average, and was about as often too wide as too narrow.", "r²SCAN+U can choose the wrong magnetic order, or give one to a crystal that really has none."], "caution": "Some of these results are doubtful; see the notes after them.", "values": {"surface_energy_J_per_m2": 1.39, "ionisation_energy_eV": 7.8, "electron_affinity_eV": 5.97, "ionisation_energy_hse06_eV": 8.57, "electron_affinity_hse06_eV": 5.85, "gap_at_face_eV": 1.16, "filled_surface_states_above_valence_top_eV": 0.67, "tensile_surface_stress_averaged_over_directions_N_per_m": 0.1, "outer_atoms_move_out_from_slab_middle_A": {"Fe": -0.57, "O": 0.16}, "moment_within_spheres_of_topmost_atoms_μB": {"Fe": 3.49}, "their_moment_within_spheres_in_the_crystal_μB": {"Fe": 3.94}}, "structure": {"cell": {"a": 5.928, "b": 5.93, "c": 8.367}, "sites": [["Mg", "4a", 0, 0, 0], ["Fe", "4c", 0.25, 0.25, 0.25], ["Fe", "4e", 0, 0.25, 0.6194], ["O", "8h", 0, 0.0133, 0.2483], ["O", "8i", 0.2406, 0.25, 0.0117]], "relaxed_in": "r²SCAN+U (U = 2.5 eV on Fe)", "starting_structure": "a calculated one from the Materials Project", "slab": {"atoms": 70, "thickness_A": 20.9, "surface_cell": {"a": 5.93, "b": 5.93, "gamma": 90.0}}}, "ground_state": {"method": "r²SCAN+U", "program": "dft", "energy_above_hull_meV_per_atom": 0, "magnetic_order": "ferrimagnetic"}, "notes_on_the_results": {"notes": ["Relaxing forms new Fe–O bonds of 2.04 Å in place of severed ones.", "It moves Fe atoms by up to 1.6 Å, so the values are of a face that has rearranged, and may no longer end as it was cut.", "Another cut of this face, which the learned potential puts about as low or lower, wasn't calculated to the end or failed a check."]}, "run_times": {"this_property": ["The learned potential PET-OMat, first guess at the structure, which DFT may not use (14 atoms): 9 s on 4 vCPUs (AMD EPYC).", "The learned potential PET-OMat, screening and relaxations of candidate slabs, 3 runs (at most 96 atoms): from 2.2 min (1 face) to 5.3 min (12 faces) on 16 vCPUs, summing to 12 min.", "r²SCAN+U single point, 26 runs (spin-polarised): from 19 s (28 atoms, 40 k-points) to 51 min (70 atoms, 100 k-points, cell with vacuum) on 16 vCPUs (Intel Xeon), summing to 2.3 h.", "r²SCAN+U single point, 4 runs (14 atoms, spin-polarised): from 23 s (80 k-points) to 54 s (225 k-points) on 4 vCPUs (Intel Xeon), summing to 2.3 min.", "r²SCAN+U relaxation in a fixed cell, 11 runs (spin-polarised, cell with vacuum): from 36 s (42 atoms, 9 k-points, 5 steps) to 14 min (140 atoms, 9 k-points, 6 steps) on 16 vCPUs (Intel Xeon), summing to 44 min.", "r²SCAN+U single point with band energies, 5 runs (spin-polarised, cell with vacuum): from 6.5 min (70 atoms, 16 k-points, bands at 28 k-points) to 19 min (140 atoms, 16 k-points, bands at 16 k-points) on 16 vCPUs (Intel Xeon), summing to 54 min.", "r²SCAN+U single point with band energies (14 atoms, 48 k-points, bands at 1 k-point, spin-polarised): 14 s on 4 vCPUs (Intel Xeon).", "HSE06 single point, 6 runs (spin-polarised): from 19 s (14 atoms, 48 k-points) to 16 min (84 atoms, 6 k-points, cell with vacuum) on 16 vCPUs (Intel Xeon), summing to 46 min.", "Together these used 79 vCPU-hours.", "These runs were for 6 cuts of its faces together."]}}